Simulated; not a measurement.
{"material": "amorphous Si₀.₈Mg₀.₂O₁.₈ on 4H-SiC", "family": "amorphous insulators on GaN and silicon carbide", "design": {"channel": "4H-SiC", "host": "Si", "guest": "Mg", "share": 0.2, "nitrogen": 0}, "what": "one cell of amorphous Si₀.₈Mg₀.₂O₁.₈", "formula": "Mg8O72Si32", "method": "Quenched from the melt with the learned potential PET-MAD, which also gave the vibrations, and relaxed with its cell in r²SCAN (our DFT code). The gap with vibrations is from one snapshot, so its difference from the gap at rest is noisy. A gap is at Γ. It passes over one filled level for every 20 anions, and up to as many empty ones that are spread over fewer than ten atoms. The optical permittivity is from r²SCAN in VASP.", "check_against_measurements": {"summary": "Barriers for holes were compared with 18 photoemission values from three groups, mostly of simple oxides on GaN. A change of insulator within one group's values was 0.63 eV off, against 1.03 eV for predicting no change, but among the metal oxides alone it was hardly better than predicting no change. Barriers for electrons failed the same check (1.6 eV off, no better than no change), and oxynitrides, the interface's own dipole and the other properties are unchecked.", "properties": {"barrier for holes": {"bar": "missed, with an error in a change of 0.63 eV, where 0.5 was allowed and predicting no change gives 1.03", "least_change_taken_as_resolved": "0.65 eV"}}, "failed": {"barrier for electrons": "an error in a change of 1.63 eV, against a bar of 0.50 and 1.60 for predicting no change"}}, "known_limit": "Against 12 measured cases on GaN and SiC, ten of this method's conduction edges were within about 0.8 eV, as often high as low. MgO's was about 3 eV too low, and that of an oxide of Al and Ti 1.5 eV too high. So a change in the barrier for electrons between insulators was no better than predicting none.", "caveats": ["By our own rule, a cell is partly crystallised if its cations' strongest Bragg peak is over half a perfect crystal's. Glassy ones have 0.15 to 0.4 of it, and some lie between.", "The hybrid's gaps of these glasses can miss those of real films by about 2 eV either way. Silica's is 9.9 eV against a measured 8.9 (Afanas'ev and Stesmans, 2000), and MgO's barriers on GaN are 2.3 eV for holes and 0.1 for electrons, against a measured 1.2 and 2.8 (Supardan and colleagues, 2019)."], "quench_ps": 13.8, "partly_crystallised": false, "density_g_cm3": 2.34, "optical_permittivity_zz": 2.228, "gap_ev": {"r2scan": 4.915, "hse06": 6.013, "dielectric_dependent_pbe0": 8.778, "dielectric_dependent_pbe0_with_vibrations": 8.824}, "cations": {"Mg": {"anions_around": 4.5, "median_bond_angstrom": 2.023}, "Si": {"anions_around": 4.0, "median_bond_angstrom": 1.619}}, "largest_force_left_ev_angstrom": 0.023, "structure_from_learned_potential": {"lattice_angstrom": [[11.69, 0.0, 0.0], [0.0, 11.69, 0.0], [0.0, 0.0, 11.69]], "sites_fractional": [["O", 0.8019, 0.7179, 0.634], ["Si", 0.4927, 0.1653, 0.1238], ["Si", 0.8357, 0.837, 0.7051], ["Mg", 0.0975, 0.1423, 0.3028], ["Si", 0.7697, 0.0464, 0.586], ["O", 0.2451, 0.1618, 0.2328], ["O", 0.0235, 0.2504, 0.1845], ["O", 0.7296, 0.0893, 0.0326], ["Si", 0.0599, 0.6689, 0.0717], ["O", 0.0586, 0.4914, 0.3874], ["O", 0.4886, 0.9937, 0.6866], ["Si", 0.0806, 0.9147, 0.3084], ["Si", 0.4417, 0.6047, 0.3213], ["O", 0.069, 0.6815, 0.6833], ["O", 0.4272, 0.0445, 0.1173], ["O", 0.1378, 0.7848, 0.312], ["O", 0.317, 0.8709, 0.2145], ["O", 0.6556, 0.7027, 0.0969], ["O", 0.2773, 0.2666, 0.7268], ["Mg", 0.4759, 0.8881, 0.1653], ["Si", 0.2132, 0.9749, 0.5261], ["Si", 0.378, 0.6716, 0.7222], ["Mg", 0.2973, 0.7793, 0.9684], ["Si", 0.2865, 0.2864, 0.195], ["O", 0.8657, 0.8627, 0.0607], ["O", 0.4925, 0.2137, 0.7285], ["Si", 0.1761, 0.1747, 0.708], ["O", 0.1963, 0.7065, 0.1041], ["O", 0.8839, 0.3607, 0.3489], ["Si", 0.0948, 0.2525, 0.0593], ["O", 0.3351, 0.5919, 0.6162], ["Si", 0.5339, 0.6471, 0.0808], ["O", 0.9569, 0.8785, 0.6511], ["O", 0.4349, 0.4069, 0.8276], ["O", 0.9864, 0.6652, 0.1835], ["O", 0.9466, 0.8994, 0.3414], ["Si", 0.7316, 0.1233, 0.1669], ["O", 0.7472, 0.9363, 0.6721], ["Si", 0.0456, 0.7839, 0.6034], ["O", 0.1188, 0.1248, 0.0176], ["Si", 0.131, 0.0187, 0.9253], ["O", 0.8495, 0.4774, 0.9311], ["Si", 0.9321, 0.8501, 0.9461], ["Si", 0.5299, 0.508, 0.8505], ["O", 0.849, 0.8129, 0.839], ["O", 0.8549, 0.3565, 0.7464], ["O", 0.2832, 0.6812, 0.8253], ["O", 0.2479, 0.3863, 0.286], ["Si", 0.8333, 0.6918, 0.5022], ["Si", 0.9038, 0.321, 0.2172], ["O", 0.6023, 0.1459, 0.2091], ["O", 0.1585, 0.8556, 0.5685], ["O", 0.2283, 0.936, 0.9772], ["O", 0.1708, 0.0842, 0.8101], ["O", 0.5196, 0.6971, 0.3866], ["Si", 0.933, 0.449, 0.4426], ["O", 0.0988, 0.9868, 0.1972], ["O", 0.4267, 0.5046, 0.4158], ["O", 0.739, 0.7501, 0.4191], ["O", 0.4092, 0.793, 0.664], ["O", 0.061, 0.4574, 0.7667], ["O", 0.9562, 0.3829, 0.5605], ["O", 0.2139, 0.3196, 0.0787], ["O", 0.1489, 0.9956, 0.4038], ["O", 0.7919, 0.0189, 0.2347], ["O", 0.5588, 0.875, 0.503], ["O", 0.6105, 0.8651, 0.2705], ["Si", 0.1663, 0.3888, 0.3979], ["Si", 0.7713, 0.3953, 0.8494], ["Si", 0.6604, 0.1661, 0.9386], ["O", 0.3486, 0.954, 0.5157], ["O", 0.6571, 0.4639, 0.8127], ["O", 0.9711, 0.7307, 0.4858], ["O", 0.4406, 0.7516, 0.0569], ["O", 0.0083, 0.9601, 0.9047], ["O", 0.0613, 0.5435, 0.0041], ["Mg", 0.0284, 0.6576, 0.3395], ["Si", 0.6083, 0.803, 0.394], ["Si", 0.8634, 0.0125, 0.3551], ["Si", 0.4066, 0.3186, 0.7241], ["O", 0.1861, 0.0939, 0.5935], ["O", 0.3114, 0.6539, 0.2985], ["O", 0.493, 0.5749, 0.1978], ["O", 0.1068, 0.2687, 0.4191], ["O", 0.9441, 0.1208, 0.3725], ["O", 0.6417, 0.0889, 0.827], ["O", 0.4963, 0.6163, 0.7702], ["O", 0.8792, 0.1189, 0.6092], ["O", 0.7719, 0.9922, 0.4555], ["O", 0.9133, 0.4351, 0.1403], ["Si", 0.5697, 0.1026, 0.7092], ["Mg", 0.2573, 0.0161, 0.1374], ["Mg", 0.1232, 0.6016, 0.8092], ["Si", 0.2503, 0.7545, 0.2283], ["O", 0.85, 0.5591, 0.4566], ["O", 0.4288, 0.386, 0.6051], ["O", 0.0574, 0.246, 0.6865], ["O", 0.6522, 0.1204, 0.6007], ["O", 0.7991, 0.2419, 0.1832], ["O", 0.2344, 0.4336, 0.507], ["Si", 0.986, 0.3692, 0.7015], ["Mg", 0.9876, 0.1977, 0.5212], ["O", 0.0131, 0.3241, 0.9741], ["O", 0.5261, 0.548, 0.9817], ["Mg", 0.7438, 0.8241, 0.1566], ["Si", 0.4543, 0.9007, 0.5908], ["Si", 0.3603, 0.4828, 0.5354], ["Si", 0.9585, 0.448, 0.0088], ["O", 0.4213, 0.2768, 0.1689], ["O", 0.5403, 0.2018, 0.9977], ["O", 0.7334, 0.2806, 0.9158], ["O", 0.0318, 0.7473, 0.9597]]}, "structure_after_r2scan": {"lattice_angstrom": [[11.589, 0.145, -0.005], [0.145, 11.69, -0.216], [-0.005, -0.216, 11.767]], "sites_fractional": [["O", 0.8008, 0.7187, 0.6358], ["Si", 0.4914, 0.1598, 0.1202], ["Si", 0.8377, 0.8363, 0.7089], ["Mg", 0.096, 0.1452, 0.3014], ["Si", 0.7787, 0.0481, 0.5874], ["O", 0.2419, 0.1622, 0.2282], ["O", 0.0186, 0.2534, 0.186], ["O", 0.7387, 0.0922, 0.0313], ["Si", 0.0528, 0.6714, 0.0728], ["O", 0.0538, 0.4926, 0.3878], ["O", 0.4905, 0.0032, 0.6837], ["Si", 0.0815, 0.9162, 0.3054], ["Si", 0.4434, 0.6009, 0.3202], ["O", 0.0934, 0.6678, 0.652], ["O", 0.4264, 0.0395, 0.1128], ["O", 0.1384, 0.7849, 0.3102], ["O", 0.3172, 0.8673, 0.2115], ["O", 0.6619, 0.6847, 0.0998], ["O", 0.2816, 0.2573, 0.7276], ["Mg", 0.479, 0.885, 0.1645], ["Si", 0.2105, 0.9756, 0.5222], ["Si", 0.3861, 0.6787, 0.7221], ["Mg", 0.2998, 0.7771, 0.9707], ["Si", 0.2828, 0.2853, 0.1928], ["O", 0.8583, 0.8656, 0.0618], ["O", 0.5034, 0.2236, 0.7356], ["Si", 0.1746, 0.1723, 0.7122], ["O", 0.1921, 0.7044, 0.1035], ["O", 0.8813, 0.3607, 0.3538], ["Si", 0.0882, 0.2535, 0.0605], ["O", 0.3522, 0.5933, 0.6163], ["Si", 0.5369, 0.6369, 0.0835], ["O", 0.9666, 0.8644, 0.6672], ["O", 0.4238, 0.4201, 0.8158], ["O", 0.9756, 0.6801, 0.1837], ["O", 0.9482, 0.9022, 0.3415], ["Si", 0.7332, 0.1242, 0.1663], ["O", 0.7555, 0.9388, 0.6685], ["Si", 0.0509, 0.7782, 0.595], ["O", 0.1129, 0.1244, 0.0176], ["Si", 0.1276, 0.017, 0.9243], ["O", 0.8382, 0.4777, 0.9382], ["Si", 0.927, 0.8514, 0.9483], ["Si", 0.5265, 0.5102, 0.8482], ["O", 0.8417, 0.8154, 0.8421], ["O", 0.8549, 0.3573, 0.749], ["O", 0.2854, 0.689, 0.8204], ["O", 0.2459, 0.3872, 0.2862], ["Si", 0.8303, 0.6924, 0.5039], ["Si", 0.8966, 0.3248, 0.2205], ["O", 0.6006, 0.1404, 0.2055], ["O", 0.1543, 0.8579, 0.5567], ["O", 0.2273, 0.9343, 0.9745], ["O", 0.1663, 0.0813, 0.8102], ["O", 0.5177, 0.698, 0.3844], ["Si", 0.9318, 0.449, 0.4479], ["O", 0.097, 0.9853, 0.1952], ["O", 0.432, 0.5031, 0.4139], ["O", 0.7385, 0.7488, 0.4183], ["O", 0.4157, 0.7992, 0.6665], ["O", 0.0555, 0.4678, 0.7715], ["O", 0.9585, 0.3862, 0.5645], ["O", 0.2083, 0.3186, 0.079], ["O", 0.1537, 0.9983, 0.3983], ["O", 0.7949, 0.025, 0.2366], ["O", 0.5599, 0.8766, 0.5026], ["O", 0.6135, 0.8598, 0.2699], ["Si", 0.1656, 0.3924, 0.3987], ["Si", 0.7674, 0.3932, 0.8512], ["Si", 0.6647, 0.1642, 0.9393], ["O", 0.3475, 0.9541, 0.5184], ["O", 0.6518, 0.458, 0.808], ["O", 0.9658, 0.7334, 0.4821], ["O", 0.4438, 0.744, 0.0607], ["O", 0.0044, 0.9579, 0.9074], ["O", 0.051, 0.5412, 0.0166], ["Mg", 0.0264, 0.6594, 0.3356], ["Si", 0.6074, 0.8019, 0.3921], ["Si", 0.8646, 0.0179, 0.356], ["Si", 0.4057, 0.3193, 0.7194], ["O", 0.1772, 0.0937, 0.5935], ["O", 0.3123, 0.651, 0.2947], ["O", 0.497, 0.5669, 0.198], ["O", 0.1111, 0.2724, 0.4218], ["O", 0.9461, 0.1246, 0.376], ["O", 0.647, 0.0842, 0.8274], ["O", 0.5028, 0.6262, 0.7789], ["O", 0.8928, 0.1131, 0.6107], ["O", 0.7735, 0.9973, 0.4552], ["O", 0.9022, 0.4386, 0.1475], ["Si", 0.5761, 0.107, 0.7114], ["Mg", 0.2559, 0.0134, 0.1355], ["Mg", 0.1325, 0.6077, 0.7912], ["Si", 0.2511, 0.7519, 0.2261], ["O", 0.8446, 0.5577, 0.4647], ["O", 0.4229, 0.3755, 0.5964], ["O", 0.0593, 0.252, 0.693], ["O", 0.6613, 0.126, 0.6069], ["O", 0.7914, 0.2468, 0.1867], ["O", 0.2339, 0.4477, 0.5039], ["Si", 0.9854, 0.3753, 0.7052], ["Mg", 0.9964, 0.1972, 0.525], ["O", 0.0041, 0.3246, 0.9781], ["O", 0.5232, 0.5388, 0.982], ["Mg", 0.7536, 0.8019, 0.1616], ["Si", 0.4559, 0.9045, 0.592], ["Si", 0.3649, 0.4822, 0.5321], ["Si", 0.9477, 0.4498, 0.0168], ["O", 0.4184, 0.2734, 0.1661], ["O", 0.5407, 0.1955, 0.9972], ["O", 0.732, 0.2793, 0.9141], ["O", 0.0268, 0.7449, 0.9595]]}, "run_times": ["r²SCAN and HSE06 on the channel's crystal in our DFT code (8 atoms): 8 s on 16 vCPUs (Intel Xeon).", "melt, quench and vibrations of the glass with PET-MAD, 6 runs (112 atoms): 4,597 to 8,632 s each on 4 vCPUs (AMD EPYC).", "r²SCAN relaxation of the glass in our DFT code, 6 runs (112 atoms): 106 to 1,488 s each on 16 vCPUs (AMD EPYC, Intel Xeon).", "levels of the glass in our DFT code, once with HSE06 and twice with dielectric-dependent PBE0, 6 runs (112 atoms): 199 to 477 s each on 16 vCPUs (AMD EPYC, Intel Xeon).", "melt and quench of the insulator on the channel with PET-MAD, 10 runs (292 atoms): 1,307 to 2,851 s each on 16 vCPUs (AMD EPYC).", "r²SCAN relaxation of the stack in our DFT code, 10 runs (388 atoms): 196 to 830 s each on 16 vCPUs (AMD EPYC, Intel Xeon)."]}